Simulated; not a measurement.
{"formula": "Cs2NaFeCl6", "space_group": "Fm-3m", "property": "relaxed structure and ground state", "method": {"name": "r²SCAN0", "program": "dft", "in_general": "The crystal is relaxed with density functional theory in a plane-wave PAW code, using r²SCAN0, a hybrid of r²SCAN with a quarter of exact exchange, with spin. DFT starts from a learned potential's guess (PET-MAD or PET-OMat) where that lies near the starting structure, and from the starting structure too where the guess goes far. A few collinear magnetic orders are tried wherever a moment survives, and the relaxation keeps the starting symmetry unless such an order lowers it. All this is at 0 K, for perfectly ordered crystals, without zero-point energy, spin–orbit coupling, a Hubbard U or long-range dispersion forces. Here r²SCAN relaxes each crystal first and searches its magnetic orders. r²SCAN0 then relaxes it again on a coarser k-mesh, and its energy is corrected to the usual mesh by the change that r²SCAN shows between the two. In HSE06, where we tested it, that leaves an error of about 2 meV per atom in an insulator, and up to 20 in a metal. Where both functionals give a crystal no moments and a gap of over 0.15 eV, and r²SCAN shows that the coarser mesh displaces its structure, that is corrected in the same way."}, "structure": {"cell": {"a": 10.348}, "sites": [["Cs", "8c", 0.25, 0.25, 0.25], ["Na", "4a", 0, 0, 0], ["Fe", "4b", 0.5, 0.5, 0.5], ["Cl", "24e", 0.2688, 0, 0]], "relaxed_in": "r²SCAN0", "starting_structure": "a measured one from the Crystallography Open Database", "before_relaxation": {"space_group": "Fm-3m", "cell": {"a": 10.34}, "sites": [["Cs", "8c", 0.25, 0.25, 0.25], ["Na", "4a", 0, 0, 0], ["Fe", "4b", 0.5, 0.5, 0.5], ["Cl", "24e", 0.2696, 0, 0]]}}, "values": {"volume_Å3_per_atom": 27.7, "density_g_per_cm3": 3.34, "formation_energy_eV_per_atom": -1.963, "band_gap_eV": 4.38, "least_direct_gap_eV": 4.38, "magnetic_order": "antiferromagnetic", "net_spin_moment_μB_per_formula_unit": 0.0, "largest_atomic_spin_moment_μB": 4.21}, "measured": ["Measured at 300 K: a = 10.340 Å (Wei et al., Journal of Materials Chemistry C, 2017; COD 7236989). The relaxed volume is 0.2% larger. In the measured cell, the relaxed fractional coordinates put every atom within 0.01 Å of its measured place."], "notes_on_the_results": {"notes": ["Relaxed Cs₂NaFeCl₆: space group Fm-3m, 10 atoms in the primitive cell, 27.70 Å³ per atom, 3.34 g/cm³", "Neighbours: Cs has 12 Cl at 3.66 Å [CsCl₁₂ cuboctahedron]. Na has 6 Cl at 2.78 Å [NaCl₆ octahedron]. Fe has 6 Cl at 2.39 Å [FeCl₆ octahedron]. Cl has 1 Fe at 2.39 Å, 1 Na at 2.78 Å and 4 Cs at 3.66 Å.", "Formation energy: −1.963 eV per atom, from bcc Cs (space group Im-3m), bcc Na (space group Im-3m), ferromagnetic bcc Fe (space group Im-3m) and Cl₂ molecules.", "Magnetism: antiferromagnetic, with no net moment. Spins are opposed in 2/3 of the Fe–Fe pairs at 7.32 Å and in none at 10.35 Å. The spins form alternating (100) layers, 5.2 Å apart. The moments within atomic spheres, whose radii are about 0.4 of each atom's shortest bond and so grow with it, are Fe ±4.21, Cl ±0.09 μB. r²SCAN searched the magnetic orders from four collinear starts, and its best with opposed spins was then relaxed in r²SCAN0, as were parallel spins. In r²SCAN0 it lies 3.0 meV per Fe below them. In r²SCAN itself, the best order with opposed spins lies 6.0 meV per Fe below parallel spins.", "r²SCAN had relaxed the crystal to 27.83 Å³ per atom.", "Band gap (r²SCAN0): 4.38 eV, direct. That is in the zone of the magnetic cell, which is twice as large as the crystal's primitive cell and folds its bands. On this structure r²SCAN's gap is 1.68 eV, and direct."]}, "run_times": {"this_calculation": ["r²SCAN single point, 11 runs: from 5 s (10 atoms, 3×3×3 k-mesh, light settings) to 18 s (10 atoms, 5×5×5 k-mesh, spin-polarised) on 4 vCPUs, summing to 1.8 min.", "r²SCAN single point, 2 runs (20 atoms, spin-polarised): 19 s (108 k-points) and 35 s (72 k-points) on 16 vCPUs (Intel Xeon).", "r²SCAN relaxation (10 atoms, 3×3×3 k-mesh, spin-polarised, 5 steps): 13 s on 4 vCPUs (Intel Xeon).", "r²SCAN0 single point, 2 runs (spin-polarised): 24 s (10 atoms, 32 k-points) and 65 s (20 atoms, 16 k-points) on 16 vCPUs (AMD EPYC).", "PBEsol+U single point, 2 runs (spin-polarised): 7 s (10 atoms, 2×2×2 k-mesh) and 13 s (20 atoms, 4 k-points) on 4 vCPUs (Intel Xeon).", "r²SCAN0 single point, 2 runs (spin-polarised): 33 s (10 atoms, 32 k-points) and 3.6 min (20 atoms, 16 k-points) on 16 vCPUs (AMD EPYC).", "r²SCAN0 relaxation, 2 runs (spin-polarised, 3 steps): 59 s (10 atoms, 32 k-points) and 2.7 min (20 atoms, 16 k-points) on 16 vCPUs (Intel Xeon).", "r²SCAN single point with band energies, 2 runs (20 atoms, 72 k-points, spin-polarised): 15 s (bands at 15 k-points) and 21 s (bands at 29 k-points) on 16 vCPUs.", "r²SCAN0 single point with band energies (20 atoms, 18 k-points, bands at 1 k-point, spin-polarised): 68 s on 16 vCPUs (Intel Xeon).", "Together these used 3.4 vCPU-hours."]}}